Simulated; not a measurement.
{"formula": "C13H24N2O", "space_group": "P2/c", "property": "spin–orbit splittings at the band edges", "method": {"name": "r²SCAN with spin–orbit coupling", "program": "dft", "known_error": "In our tests on 11 semiconductors with no atom heavier than tellurium, r²SCAN's split-off energies were typically 5% under the measured ones (in Carrier and Wei, arXiv:cond-mat/0403409), while its gaps are usually too narrow, and its spin splittings have had only one test against measurement (Sakano et al., arXiv:1205.3005)."}, "notes": ["The bands, and so the gap, were made self-consistent with spin–orbit coupling, with no atom moved.", "The crystal has an inversion, which with time reversal keeps every level twofold, so no band's spins are split.", "Coordinates of k are in the reciprocal axes of the conventional cell.", "The remaining notes are on the crystal's structure and ground state.", "In a crystal of molecules, the gap in r²SCAN+rVV10 was typically 35 to 45% narrower than by G₀W₀ in our tests."], "structure": {"cell": {"a": 11.382, "b": 4.591, "c": 11.575, "beta": 97}, "sites": [["C", "2e", 0, 0.184, 0.25], ["C", "4g", 0.1443, 0.2895, 0.0101], ["C", "4g", 0.1727, 0.2206, 0.1398], ["C", "4g", 0.2388, 0.1697, 0.9402], ["C", "4g", 0.2966, 0.3287, 0.1866], ["C", "4g", 0.3616, 0.2808, 0.987], ["C", "4g", 0.3909, 0.2102, 0.1161], ["H", "4g", 0.0574, 0.2018, 0.9772], ["H", "4g", 0.0741, 0.4366, 0.7062], ["H", "4g", 0.1383, 0.527, -0.0007], ["H", "4g", 0.1696, -0.0159, 0.1515], ["H", "4g", 0.2165, 0.2262, 0.8486], ["H", "4g", 0.238, 0.0691, 0.4447], ["H", "4g", 0.2968, 0.4322, 0.6829], ["H", "4g", 0.3158, 0.2687, 0.2784], ["H", "4g", 0.3649, 0.518, 0.9754], ["H", "4g", 0.3967, -0.0271, 0.1273], ["H", "4g", 0.4285, 0.1883, 0.9372], ["H", "4g", 0.4778, 0.2977, 0.1496], ["O", "2e", 0, 0.9124, 0.25], ["N", "4g", 0.0852, 0.3434, 0.2068]], "relaxed_in": "r²SCAN+rVV10", "starting_structure": "a measured one from the Crystallography Open Database"}, "values": {"r²SCAN_gap_without_the_coupling_eV": 5.22, "r²SCAN_gap_with_the_coupling_eV": 5.22, "valence_top_at": "Γ", "conduction_bottom_at": "zone-boundary point k = (0.5, 0, 0)", "valence_spin_splitting_meV": 0, "valence_spin_splitting_coefficient_α_eV_Å": 0, "conduction_spin_splitting_meV": 0, "conduction_spin_splitting_coefficient_α_eV_Å": 0}, "ground_state": {"method": "r²SCAN+rVV10", "program": "dft", "energy_above_hull_meV_per_atom": 58, "magnetic_order": "none"}, "notes_on_the_results": {"notes": ["Without the coupling, neither edge is a threefold level that lies clear of the other bands, so no split-off energy is given.", "The remaining notes are on the crystal's structure and ground state.", "Its volume ends 7% smaller than in the measured structure from which it began. The calculation leaves out thermal and zero-point expansion."]}, "run_times": {"this_property": ["r²SCAN single point, 2 runs (80 atoms): 6 s (18 k-points) and 12 s (72 k-points) on 16 vCPUs (AMD EPYC).", "r²SCAN single point with band energies, 3 runs (80 atoms, 18 k-points): from 10 s (bands at 11 k-points) to 20 s (bands at 67 k-points) on 16 vCPUs (AMD EPYC), summing to 45 s.", "r²SCAN+SOC single point with band energies (80 atoms, 18 k-points, with a search for the band edges over many further k-points): 20 s on 16 vCPUs (AMD EPYC).", "Together these used 22 vCPU-minutes."]}}